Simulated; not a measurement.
{"formula": "Nb10Ge6C", "space_group": "P-31m", "property": "optical response and colour of a metal", "method": {"name": "r²SCAN", "program": "dft", "known_error": "In our tests on 21 metals, its reflectance near 633 nm missed the measured one by 4 percentage points in the median, but by 19 to 28 in copper, TiN and AuAl₂, and in an earlier test by 38 in VN."}, "notes": ["The spectrum is that of independent particles, without local fields or spin–orbit coupling. The free electrons' damping isn't calculated, but taken as 0.1 eV. The transitions between bands are smeared by 0.1 eV, and their lifetimes, which would smooth peaks and dips, are left out.", "A reflectance is a flat surface's at normal incidence, and the colour is that of its mirror reflection in daylight. They and ε are means over polarisations. The film is free-standing and has that mean ε, and the sunlight is AM1.5G. The sphere is far smaller than the wavelength, and a value for a range is a mean over photon energy.", "The lowest plasmon is taken as the first energy at which ε₁ rises through zero with an ε₂ under 2, or under 5 if that zero is sharp. The strongest peak of energy loss can lie far higher. Over 8 eV ε₁ often grazes zero, so the plasmon can be many eV wide, and another zero could have counted. Its energy hasn't been tested against measurement."], "structure": {"cell": {"a": 7.679, "c": 5.307}, "sites": [["Nb", "2c", "1/3", "2/3", 0], ["Nb", "2d", "1/3", "2/3", 0.5], ["Nb", "6k", 0.2385, 0, 0.2422], ["Ge", "6k", 0.3982, 0, 0.7438], ["C", "1a", 0, 0, 0]], "relaxed_in": "r²SCAN", "starting_structure": "a calculated one from the Materials Project"}, "values": {"unscreened_plasma_energy_of_free_electrons_eV": 3.32, "least_unscreened_plasma_energy_over_polarisations_eV": 3.24, "polarisation_of_plasmon_and_onset": "none, as they are those of the mean ε", "lowest_plasmon_eV": 20.14, "interband_onset_eV": null, "reflectance_percent": {"450 nm": 48, "550 nm": 52, "633 nm": 59, "650 nm": 59}, "permittivity_at_633_nm": {"ε1": -2.2, "ε2": 25}, "interband_ε2": {"0.5 eV": 76, "0.75 eV": 53, "1 eV": 41, "1.25 eV": 31, "1.5 eV": 27, "2 eV": 23, "3 eV": 15, "5 eV": 13}, "plasmonic_quality_−ε1/ε2_at_633_nm": 0.09, "colour_CIELAB": {"L*": 78, "a*": 3, "b*": 5, "C*": 6}, "sunlight_absorbed_by_an_opaque_piece_percent": 42, "daylight_through_a_10_nm_film_percent": 23, "width_of_hyperbolic_range_eV": 0.0, "absorption_of_a_small_sphere_in_water_um2_per_um3": {"400 to 700 nm": 14, "700 to 1350 nm": 4.5}, "mean_interband_ε2_from_800_to_2500_nm": 44}, "ground_state": {"method": "r²SCAN", "program": "dft", "energy_above_hull_meV_per_atom": 0, "magnetic_order": "none"}, "notes_on_the_results": {"notes": ["The free electrons' plasma energy is 3.32 eV (3.2 across c and 3.5 along c). The mean ε₁ first rises through zero at 1.32 eV, but with an ε₂ of 30 that is too damped to count as a plasmon. The lowest zero that is sharp, or has little loss, is the plasmon at 20.14 eV.", "The mean ε₂ of the transitions between bands is already over 1 at 0.3 eV, the lowest energy that is looked at, so no onset is given. A clear window, in which it stays under 1 just above the plasmon, is looked for only where the plasmon lies under 5 eV.", "At 633 nm, depending on the polarisation, it reflects 58% across c and 60% along c, a contrast of 3 points by the unrounded values.", "The absorption of a small sphere of it in water has no strong, clear peak between 0.5 and 5 eV, but rises to 36 μm² per μm³ by 5 eV. The sphere's plasmon needs ε₁ near −3.5 and a small ε₂.", "From 4.78 eV to 5.78 eV, ε₁ is negative for one polarisation and positive for another, and that is the widest of several such stretches. But to count as hyperbolic it has to be larger in size than ε₂ in both, and no such range is 0.05 eV wide. Within that stretch it comes nearest at 5.07 eV, where ε is 1.4 + 13i across c and −1.5 + 14i along c."]}, "run_times": {"this_property": ["r²SCAN single point with independent-particle optics (17 atoms, 288 k-points, 244 bands, k·p interpolation between the k-points): 4.7 min on 4 vCPUs (AMD EPYC)."]}}